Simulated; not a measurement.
{"formula": "MgAl2O4", "space_group": "Fd-3m", "property": "sound speeds, the Debye temperature, and rough estimates of the thermal conductivity", "method": {"name": "Christoffel's equation for sound, starting from the crystal as relaxed in PBE+D3", "program": "dft", "run_in": "PBE+D3", "by_quantity": ["Debye temperature, longitudinal speed of sound, transverse speed of sound: PBE+D3, from the elastic constants"], "in_general": "The elastic constants, from strained cells in the ground state's own method, give the speeds and the Debye temperature. Cahill's model gives the conductivity of a glass, and Slack's formula a rough one for the crystal, with no scattering calculated and the anharmonicity guessed from Poisson's ratio. In our test on 51 measured crystals, with r²SCAN's elastic constants, Slack's was typically off by a factor of 2.6, either way. The ground state's own program gives the stresses. Our own scripts fit the elastic constants to them, and apply the published formulas."}, "structure": {"origin_choice": 2, "cell": {"a": 8.112}, "sites": [["Mg", "8a", 0.125, 0.125, 0.125], ["Al", "16d", 0.5, 0.5, 0.5], ["O", "32e", 0.2633, 0.2633, 0.2633]], "relaxed_in": "PBE+D3", "starting_structure": "a measured one from the Crystallography Open Database"}, "values": {"longitudinal_sound_speed_of_a_polycrystal_in_km/s": 9.51, "shear_sound_speed_of_a_polycrystal_in_km/s": 5.27, "Debye_mean_of_the_sound_speeds_in_km/s": 5.78, "highest_sound_speed_in_any_direction_in_km/s": 10.37, "lowest_sound_speed_in_any_direction_in_km/s": 3.97, "acoustic_impedance_of_a_polycrystal_in_MRayl": 33.7, "Debye_temperature_from_the_elastic_constants_in_K": 811, "least_lattice_thermal_conductivity_at_300_K_by_Cahill's_model_in_W/(m_K)": 1.64, "lattice_thermal_conductivity_at_300_K_by_Slack's_formula_in_W/(m_K)": 15.4}, "notes_on_the_results": {"notes": ["Sound, from the elastic constants by the DFT code's PBE+D3: in a polycrystal 9.51 km/s lengthwise and 5.27 in shear, from a bulk modulus of 189 GPa, a shear modulus of 98.4 GPa and a density of 3.54 g/cm³. Its acoustic impedance is 33.7 MRayl.", "The three waves' speeds in km/s are 8.62, 6.38 and 6.38 along a. Over all directions they range from 3.97 to 10.37.", "Debye temperature: 811 K, from a mean speed of 5.78 km/s, which is over the single crystal's directions and weights the slowest waves most.", "Cahill's model gives 1.64 W/(m K) at 300 K for the conductivity that its lattice would have as a glass, which is roughly the least that it could have.", "Slack's formula gives 15 W/(m K) at 300 K, for 14 atoms in the primitive cell and a Grüneisen parameter of 1.64, which is only guessed from Poisson's ratio, 0.28. No scattering of phonons was calculated."]}, "run_times": {"this_calculation": ["PBE+D3 relaxation in a fixed cell for the elastic constants, 3 runs (14 atoms, 5×5×5 k-mesh): from 2 s (1 step) to 13 s (5 steps) on 4 vCPUs (Intel Xeon), summing to 27 s."]}}